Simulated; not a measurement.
{"formula": "Fe2CoIr9", "space_group": "P4/mmm", "property": "magnetic moments under pressure", "method": {"name": "r²SCAN, from cells of slightly less and more volume with the shape and atoms relaxed, at 0 K", "program": "dft", "known_error": "In our tests of r²SCAN on three strongly magnetic metals, the net moment's fall with pressure was within 12% of the measured one in two of them, but three times too small in YFe₂, and in 29 crystals whose d ln m/d ln V was 1 or more, another meta-GGA found no magnetic order in half, and typically differed by a factor of two in the rest."}, "notes": ["The values leave out spin–orbit coupling.", "The remaining notes are on the crystal's structure and ground state.", "r²SCAN puts the magnetic metals Cr, Fe and Co too low in energy beside many of their compounds, so one that has been made can seem unstable, most of all where that element is among its competing phases.", "r²SCAN can give a metal moments that are too large, or that the real one lacks, and can choose the wrong order."], "structure": {"cell": {"a": 3.809, "c": 11.338}, "sites": [["Fe", "2g", 0, 0, 0.3333], ["Co", "1a", 0, 0, 0], ["Ir", "1c", 0.5, 0.5, 0], ["Ir", "2e", 0, 0.5, 0.5], ["Ir", "2h", 0.5, 0.5, 0.3327], ["Ir", "4i", 0, 0.5, 0.1655]], "relaxed_in": "r²SCAN", "starting_structure": "a calculated one from the Alexandria database"}, "values": {"log_moment_slope_with_log_volume": 0.86, "hydrostatic_bulk_modulus_GPa": 309}, "ground_state": {"method": "r²SCAN", "program": "dft", "energy_above_hull_meV_per_atom": 43, "magnetic_order": "antiferromagnetic"}, "notes_on_the_results": {"notes": ["With 2% less and more volume (steps of 0.02 in ln V), and the shape and atoms relaxed, in the same magnetic order, the pressure changes by +6.47 and −5.89 GPa, which is a bulk modulus of 309 GPa. Each 1% of volume changes a by 0.34% and c by 0.31%.", "The integral of the spin density's size, which is 0.82 μB per atom, changes by −1.80% when squeezed and by +1.64% when stretched, so d ln m/d ln V is 0.86."]}, "run_times": {"this_property": ["r²SCAN relaxation in a fixed cell, 5 runs (24 atoms, 294 k-points, spin-polarised): from 29 s (1 step) to 64 s (3 steps) on 16 vCPUs, summing to 4.0 min."]}}